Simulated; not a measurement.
{"formula": "Cr3NiRh6", "space_group": "P2_1/m", "property": "magnetic ground state among collinear orders", "method": {"name": "r²SCAN", "program": "dft", "known_error": "On metals of V to Ni other than oxides and halides in our tests, it told rightly whether a magnet has a net moment or is an antiferromagnet in 82 of 96, made strong magnets' net moments 14% too large on average, and gave moments to 13 of 22 that have no magnetic order. Its competing phases and elements may have used any of our builds. Put on one zero, their energies agreed within 0.13 meV per atom in nine of ten, but about one magnetic run in fifty ended in another state."}, "notes": ["The moments are spins alone, and a site's is that within a sphere whose radius is about 0.4 of its atom's shortest bond.", "A label such as Cr1 counts that element's sites, in the structure's order.", "r²SCAN puts the magnetic metals Cr, Fe and Co too low in energy beside many of their compounds, so one that has been made can seem unstable, most of all where that element is among its competing phases.", "Plain r²SCAN's moments in the antiferromagnetic metals that we tested were about right where the measured ones are large, but 1 to 2 μB too high where those are about 2 μB or less. Plain r²SCAN also gives moments, small or large, to many metals that have no magnetic order."], "caution": "Some of these results are doubtful; see the notes after them.", "values": {"magnetic_order": "antiferromagnetic", "kind_of_order_is_decided_in_this_method": true, "net_moment_μB_per_formula_unit": 0.0, "site_moments_μB": {"Cr1": [2.63, -2.63], "Cr2": [2.59, -2.59], "Cr3": [2.6, -2.6], "Ni": [0.27, -0.27], "Rh1": [0.2, -0.2], "Rh2": [0.14, -0.14], "Rh3": [0.19, -0.19], "Rh4": [0.42, -0.42], "Rh5": [0.29, -0.29], "Rh6": [0.03, -0.03]}, "list_of_orders": [{"order": "spins opposed in half of the Cr1–Cr3 pairs at 2.73 Å, half of the Cr3–Cr3 pairs at 3.54 Å, half of the Cr1–Cr2 pairs at 3.66 Å, half of the Cr2–Cr2 pairs at 3.71 Å and none of the Cr1–Cr2 pairs at 5.29 Å", "energy_meV_per_magnetic_atom": -103}, {"order": "the ground state's order (spins opposed in all of the Cr1–Cr3 pairs at 2.73 Å, none of the Cr3–Cr3 pairs at 3.54 Å, none of the Cr1–Cr2 pairs at 3.66 Å, none of the Cr2–Cr2 pairs at 3.71 Å and none of the Cr1–Cr2 pairs at 5.29 Å)", "energy_meV_per_magnetic_atom": -100}, {"order": "spins opposed in all of the Cr1–Cr3 pairs at 2.73 Å, all of the Cr3–Cr3 pairs at 3.54 Å, none of the Cr1–Cr2 pairs at 3.66 Å, none of the Cr2–Cr2 pairs at 3.71 Å and none of the Cr1–Cr2 pairs at 5.29 Å", "energy_meV_per_magnetic_atom": -88}, {"order": "parallel spins on Cr1, Cr2 and Cr3 with Ni, Rh4 and Rh5 opposed", "energy_meV_per_magnetic_atom": 0}]}, "structure": {"cell": {"a": 7.099, "b": 4.264, "c": 9.297, "beta": 110.07}, "sites": [["Cr", "2e", 0.0998, 0.25, 0.2315], ["Cr", "2e", 0.2958, 0.25, 0.0286], ["Cr", "2e", 0.6872, 0.25, 0.6281], ["Ni", "2e", 0.9014, 0.25, 0.4345], ["Rh", "2e", 0.0864, 0.25, 0.7216], ["Rh", "2e", 0.2865, 0.25, 0.5295], ["Rh", "2e", 0.5014, 0.25, 0.3324], ["Rh", "2e", 0.5001, 0.25, 0.8355], ["Rh", "2e", 0.7073, 0.25, 0.1379], ["Rh", "2e", 0.8973, 0.25, 0.9318]], "relaxed_in": "r²SCAN", "starting_structure": "a calculated one from the Alexandria database"}, "ground_state": {"method": "r²SCAN", "program": "dft", "energy_above_hull_meV_per_atom": 37}, "notes_on_the_results": {"notes": ["By their coarse meshes of k-points, the list's energies can be several meV off.", "Spins are opposed in all of the Cr1–Cr3 pairs at 2.68 Å and in all of the Cr1–Cr2 pairs at 2.70 Å.", "This is the lowest state found from 45 collinear starts. The list's distances and energies, per Cr, are from rougher runs with fewer k-points, on the structure relaxed from parallel spins. With the two compared states relaxed and with the full k-points, this state lies 125 meV per Cr below the state whose large Cr spins are parallel. The order that is lowest in the list ends 2.9 meV per Cr above this one. The list leaves out further states, from −81 up."]}}